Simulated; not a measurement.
{"formula": "MgZrSb", "space_group": "I4/mmm", "property": "optical response and colour of a metal", "method": {"name": "r²SCAN", "program": "dft", "known_error": "In our tests on 21 metals, its reflectance near 633 nm missed the measured one by 4 percentage points in the median, but by 19 to 28 in copper, TiN and AuAl₂, and in an earlier test by 38 in VN."}, "notes": ["The spectrum is that of independent particles, without local fields or spin–orbit coupling. The free electrons' damping isn't calculated, but taken as 0.1 eV. The transitions between bands are smeared by 0.1 eV, and their lifetimes, which would smooth peaks and dips, are left out.", "A reflectance is a flat surface's at normal incidence, and the colour is that of its mirror reflection in daylight. They and ε are means over polarisations. The film is free-standing and has that mean ε, and the sunlight is AM1.5G. The sphere is far smaller than the wavelength, and a value for a range is a mean over photon energy. The dip is the lowest clear local minimum from 390 to 750 nm, and its place is only rough.", "The lowest plasmon is taken as the first energy at which ε₁ rises through zero with an ε₂ under 2, or under 5 if that zero is sharp. The strongest peak of energy loss can lie far higher. Over 8 eV ε₁ often grazes zero, so the plasmon can be many eV wide, and another zero could have counted. Its energy hasn't been tested against measurement."], "caution": "The crystal's structure or ground state is in some doubt; see the notes after the results.", "structure": {"cell": {"a": 4.364, "c": 14.818}, "sites": [["Mg", "4e", 0, 0, 0.1607], ["Zr", "4c", 0, 0.5, 0], ["Sb", "4e", 0, 0, 0.3558]], "relaxed_in": "r²SCAN", "starting_structure": "a calculated one, made by putting other elements into a structure from the Materials Project or the Crystallography Open Database and relaxing it with the learned potential PET-OMat"}, "values": {"unscreened_plasma_energy_of_free_electrons_eV": 4.37, "least_unscreened_plasma_energy_over_polarisations_eV": 1.26, "polarisation_of_plasmon_and_onset": "across c", "lowest_plasmon_eV": 15.7, "interband_onset_eV": null, "reflectance_percent": {"450 nm": 39, "550 nm": 39, "633 nm": 35, "650 nm": 37}, "permittivity_at_633_nm": {"ε1": 5.7, "ε2": 7.2}, "dip_in_reflectance": {"wavelength_nm": 610, "reflectance_percent": 32}, "interband_ε2": {"0.5 eV": 17, "0.75 eV": 4.5, "1 eV": 2.9, "1.25 eV": 5.4, "1.5 eV": 8.9, "2 eV": 6.3, "3 eV": 13, "5 eV": 12}, "colour_CIELAB": {"L*": 68, "a*": -6, "b*": -2, "C*": 6}, "sunlight_absorbed_by_an_opaque_piece_percent": 53, "daylight_through_a_10_nm_film_percent": 40, "width_of_hyperbolic_range_eV": 0.71, "absorption_of_a_small_sphere_in_water_um2_per_um3": {"400 to 700 nm": 13, "700 to 1350 nm": 8.4}, "mean_interband_ε2_from_800_to_2500_nm": 6.0}, "ground_state": {"method": "r²SCAN", "program": "dft", "energy_above_hull_meV_per_atom": 48, "magnetic_order": "none"}, "notes_on_the_results": {"notes": ["The free electrons' plasma energy is 4.37 eV (5.3 across c and 1.3 along c). The plasmon is given for light polarised across c, where the crystal conducts best. That polarisation's ε₁ first rises through zero at 1.86 eV, but with an ε₂ of 8.6 that is too damped to count as a plasmon. The lowest zero that is sharp, or has little loss, is the plasmon at 15.70 eV.", "Up to 8 eV, the mean ε₂ of the transitions between bands has local peaks of 8.8 at 1.6 eV and 16 at 4.2 eV. For light polarised across c, the ε₂ of the transitions between bands is already over 1 at 0.3 eV, the lowest energy that is looked at, so no onset is given. A clear window, in which it stays under 1 just above the plasmon, is looked for only where the plasmon lies under 5 eV.", "At 633 nm, depending on the polarisation, it reflects 33% across c and 37% along c, a contrast of 4 points.", "Between 0.5 and 5 eV, a small sphere of it in water absorbs with its most prominent peak at 1.92 eV, where its cross-section for each volume is 15 μm² per μm³ and ε is 0.71 + 7.8i for the polarisation that absorbs most. By 5 eV that cross-section has risen further, to 42. The sphere's plasmon needs ε₁ near −3.5 and a small ε₂.", "From 0.48 eV to 1.19 eV the crystal is hyperbolic: ε₁ is negative for one polarisation and positive for another, and in both larger in size than ε₂. The loss matters least at 0.80 eV, where ε is −43 + 9.9i across c and 12 + 2.5i along c. Its lower end is set by the positive ε₁, and just beyond it ε is 5.4 + 5.5i along c. Its upper end is set by the negative ε₁, and just beyond it ε is −6.5 + 7.2i across c.", "The remaining notes are on the crystal's structure and ground state.", "The crystal lies 48 meV per atom above another structure of this formula, one from Alexandria in space group P4/nmm."]}, "run_times": {"this_property": ["r²SCAN single point with independent-particle optics (6 atoms, 400 k-points, 200-point k-mesh for the optics, 88 bands, k·p interpolation between the k-points): 27 s on 4 vCPUs (Intel Xeon 6975P-C)."]}}